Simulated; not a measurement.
{"formula": "YRuGa4", "space_group": "P2_1/m", "property": "relaxed structure and formation energy", "method": {"name": "r²SCAN", "program": "dft", "known_error": "On alloys and other crystals with few anions or none in our tests, it missed measured formation enthalpies by 0.05 eV per atom and volumes by 1.5% on average. Its competing phases and elements may have used any of our builds. Put on one zero, their energies agreed within 0.13 meV per atom in nine of ten, but about one magnetic run in fifty ended in another state."}, "notes": ["A learned potential took the relaxation's first steps, and DFT finished it. No distortion of lower symmetry was looked for, except any that an order of spins or orbitals brings, so the crystal may be unstable against one.", "The hull is built from a list of measured and predicted phases of these elements, in the same method. Most of those were relaxed by a learned potential and then loosely by DFT, which in a few left the potential's cell as it was.", "In our tests the cohesive energies of 22 transition metals missed by 0.4 eV per atom on average, and a compound carries its elements' errors in proportion.", "The states at the Fermi level are averaged over about 0.1 eV.", "A label such as Ga1 counts that element's sites, in the structure's order.", "The formation energy is relative to hcp Y (ferromagnetic in r²SCAN, unlike the real metal; the moments lower that metal by about 40 meV per Y atom), hcp Ru and α-Ga.", "Our list of phases has no other structure of this formula, so none was compared."], "structure": {"cell": {"a": 4.228, "b": 6.272, "c": 8.15, "beta": 101.66}, "sites": [["Y", "2e", 0.4091, 0.25, 0.7695], ["Ru", "2e", 0.6667, 0.25, 0.444], ["Ga", "2a", 0, 0, 0], ["Ga", "2e", 0.5527, 0.25, 0.1372], ["Ga", "4f", 0.1338, 0.0463, 0.3603]], "relaxed_in": "r²SCAN", "before_relaxation": {"source": "a calculated one from the Alexandria database", "space_group": "P2_1/m", "cell": {"a": 4.257, "b": 6.374, "c": 8.193, "beta": 102.03}, "sites": [["Y", "2e", 0.4035, 0.25, 0.7664], ["Ru", "2e", 0.6736, 0.25, 0.4441], ["Ga", "2a", 0, 0, 0], ["Ga", "2e", 0.5525, 0.25, 0.1353], ["Ga", "4f", 0.1396, 0.0465, 0.3591]]}}, "values": {"formation_energy_eV_per_atom": -0.514, "energy_above_hull_meV_per_atom": 92, "cohesive_energy_eV_per_atom": 4.14, "band_gap_eV": 0.0, "states_at_fermi_level_per_eV_per_atom": 0.36, "unenhanced_sommerfeld_coefficient_mJ_per_K2_per_mol_of_atoms": 0.84, "density_g_per_cm3": 7.36, "volume_Å3_per_atom": 17.64, "magnetic_order": "none", "dimensions_of_bonding": 3, "is_polar": false, "nearest_neighbours_Å": {"Ru–Ga": 2.45, "Ga–Ga": 2.56, "Y–Ga": 2.94}, "neighbours": {"Y": "11 Ga at 2.94 to 3.22 Å and 1 Ru at 3.06 Å", "Ru": "7 Ga (1 at 2.45, 2 at 2.48 and 4 at 2.56 Å) and 1 Y at 3.06 Å", "Ga1": "8 Ga (4 at 2.85, 2 at 2.89 and 2 at 3.14 Å) and 4 Y at 3.21 Å [cuboctahedron]", "Ga2": "1 Ru at 2.45 Å, 8 Ga (4 at 2.85, 2 at 3.03 and 2 at 3.06 Å) and 3 Y (1 at 2.94 and 2 at 3.22 Å) [distorted cuboctahedron]", "Ga3": "3 Ru (1 at 2.48 and 2 at 2.56 Å), 5 Ga at 2.56 to 3.06 Å and 2 Y at 2.98 and 3.02 Å"}, "shortest_distances_of_other_pairs_Å": {"Ru–Ru": 3.63}, "lowest_mixture_of_other_formulas": [{"formula": "RuGa2", "space_group": "Fddd", "share_of_atoms": 0.5, "formation_energy_eV_per_atom": -0.439, "structure_is_from": "the Materials Project"}, {"formula": "YGa2", "space_group": "P6/mmm", "share_of_atoms": 0.5, "formation_energy_eV_per_atom": -0.773, "structure_is_from": "the Materials Project"}], "energy_above_that_mixture_meV_per_atom": 92}, "notes_on_the_results": {"notes": ["No lower state came from starting with parallel or opposed spins."]}, "run_times": {"relaxation_and_ground_state": ["The learned potential PET-MAD, first guess at the structure, which DFT may not use (12 atoms): 15 s on 4 vCPUs (AMD EPYC).", "r²SCAN single point, 5 runs (12 atoms): from 16 s (168 k-points, light settings) to 28 s (54 k-points, spin-polarised) on 4 vCPUs (Intel Xeon), summing to 95 s.", "r²SCAN single point, 9 runs: from 7 s (12 atoms, 168 k-points, spin-polarised, light settings) to 41 s (24 atoms, 90 k-points, spin-polarised, light settings) on 16 vCPUs, summing to 3.3 min.", "r²SCAN relaxation (12 atoms, 200 k-points, 7 steps): 21 s on 16 vCPUs (Intel Xeon).", "r²SCAN single point with band energies (12 atoms, 216 k-points, bands at 314 k-points): 20 s on 16 vCPUs (Intel Xeon).", "Together these used 71 vCPU-minutes."]}}